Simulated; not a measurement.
{"material": "amorphous B₆₆Zr₁₆Al₁₃Si₅ oxynitride with 38% N", "family": "silicate glasses and oxynitrides", "design": {"base": "B", "second": "Si", "second_percent": 5, "third": "Zr", "third_percent": 16, "fourth": "Al", "fourth_percent": 13, "nitrogen": 38}, "nominal_atomic_percent": {"Al": 5.53, "B": 28.1, "N": 21.82, "O": 35.6, "Si": 2.13, "Zr": 6.81}, "method": "One cell of this glass, which learned potentials quenched from the melt and DFT then relaxed. One cell's values scatter about the glass's. Springs kept the hot anions from pairing. So fast a quench leaves more disorder than a real glass has, and the composition may really crystallise or unmix. VASP then calculated the cells in r²SCAN+rVV10 at one k-point, without spin. A cell counts as relaxed if no force is over 0.15 eV/Å. A learned potential proposes how the ions follow a strain or a field, and directions in which it slides are pinned. That can leave one cell's modulus a fifth too high. The moduli are Voigt's averages, an upper bound. Neighbours are counted within 1.32 times the cation's usual distance to its three nearest anions, and their means are over the cations. The mean bond length averages each kind of bond's median. The formation energy is from the elements' crystals and molecules, whose runs had their own cutoff and k-meshes, with no correction. The electrons' responses are plain r²SCAN's. The spectrum is of independent electrons on a finer mesh, with the empty bands raised by HSE06's shift. Tauc's line is fitted where α is 30,000 to 200,000 per cm, and no gap is given where it ends well below the cells' lowest transitions. The index is at 633 nm, from ε∞ in a finite field, with that spectrum's dispersion.", "check_against_measurements": {"summary": "Against measurements on dense films and bulk glasses of oxides and oxynitrides, this method's mean error, and its root-mean-square error in a change, were: density 1% low and 5% (45 cases); Young's modulus 18% low and 21% (29 cases); index 1% high and 3% (34 cases); dielectric constant κ 3% low and 37% (76 cases); Tauc gap 13% low and 23% (31 cases, and 1 with no value). Over amorphous materials of all sorts, they were 1% high and 2% for 50 bond lengths, and 1% high and 13% for 53 coordination numbers. No formation energy or thermal conductivity was compared.", "properties": {"density": {"bar": "met", "least_change_taken_as_resolved": "12%"}, "Young's modulus": {"bar": "missed, with an error in a change of 21% (23% among films), against a bar of 11% and 64% for predicting no change", "least_change_taken_as_resolved": "26%"}, "refractive index": {"bar": "missed, with an error in a change of 4.1% among films, against a bar of 3.5% and 19% for predicting no change", "least_change_taken_as_resolved": "7%"}, "dielectric constant κ": {"bar": "missed, with an error in a change of 37% (45% among films), against a bar of 15% and 90% for predicting no change", "least_change_taken_as_resolved": "57%"}, "Tauc gap": {"bar": "missed, with an error in a change of 23%, against a bar of 9% and 39% for predicting no change", "least_change_taken_as_resolved": "26%"}, "mean bond length": {"bar": "missed, with an error in a change of 2.7% among films, against a bar of 2% and 22% for predicting no change", "least_change_taken_as_resolved": "4%"}, "mean coordination number": {"bar": "missed, with an error in a change of 13% (15% among films), against a bar of 10% and 69% for predicting no change", "least_change_taken_as_resolved": "17%"}}}, "atoms_in_the_cell": {"Al": 5, "B": 29, "N": 22, "O": 36, "Si": 2, "Zr": 7}, "density_g_per_cm3": 2.875, "mean_coordination": 3.698, "mean_bond_length_angstrom": 1.68, "formation_energy_ev_per_atom": -2.095, "static_dielectric_constant": 8.479, "refractive_index": 1.826, "tauc_gap_ev": 4.049, "electronic_dielectric_constant": 3.235, "hse06_gap_between_levels_at_gamma_ev": 4.009, "failures": ["It gave no elastic constants. They came out unstable, which this method's noise can cause."], "structure_from_the_learned_potential": {"cubic_cell_side_angstrom": 10.587, "positions_angstrom": {"Al": [[6.623, 5.293, 2.132], [9.712, 6.315, 7.401], [5.712, 4.965, 9.053], [4.465, 1.649, 8.985], [4.364, 6.445, 6.183]], "B": [[4.724, 8.514, 1.619], [7.681, 0.123, 5.964], [9.475, 0.901, 7.613], [5.059, 4.074, 4.045], [9.267, 0.818, 1.823], [9.384, 4.749, 5.638], [9.568, 7.8, 0.459], [5.839, 9.924, 8.207], [0.66, 6.656, 9.794], [2.454, 8.743, 2.624], [6.526, 2.585, 5.683], [5.913, 8.89, 5.983], [6.137, 1.492, 4.217], [6.001, 4.787, 6.252], [2.058, 4.845, 0.139], [6.061, 6.618, 4.51], [2.478, 4.553, 6.966], [1.746, 6.978, 6.354], [0.587, 7.092, 2.162], [2.998, 3.449, 5.109], [1.263, 8.672, 0.515], [8.01, 8.011, 9.053], [9.628, 0.671, 10.006], [4.062, 0.071, 6.688], [6.921, 1.709, 2.007], [7.7, 8.591, 7.243], [5.061, 6.413, 0.215], [7.862, 4.204, 7.498], [0.682, 10.259, 3.109]], "N": [[8.383, 1.904, 2.078], [6.886, 3.681, 6.514], [1.665, 7.954, 1.714], [2.68, 5.923, 6.645], [8.565, 7.615, 7.79], [5.505, 7.666, 5.363], [5.516, 5.274, 4.957], [8.283, 8.071, 10.422], [6.881, 8.895, 8.496], [3.507, 1.077, 7.542], [5.558, 2.767, 4.607], [10.456, 0.425, 2.453], [8.303, 4.672, 2.218], [7.358, 9.296, 6.006], [5.791, 0.395, 9.146], [1.833, 2.712, 4.822], [9.268, 4.426, 7.099], [0.276, 7.979, 10.231], [5.126, 9.719, 6.962], [6.838, 1.165, 5.454], [1.669, 9.507, 3.661], [9.794, 7.341, 1.813]], "O": [[10.119, 4.334, 4.579], [8.653, 5.933, 5.395], [9.152, 3.532, 10.474], [6.83, 6.636, 3.355], [10.45, 1.869, 7.652], [3.536, 4.202, 4.088], [1.695, 9.961, 0.37], [8.96, 0.158, 0.546], [1.462, 3.704, 10.25], [4.801, 3.434, 9.427], [5.456, 5.505, 7.296], [4.708, 7.183, 1.285], [3.776, 8.988, 2.517], [9.014, 0.364, 8.834], [3.469, 1.614, 10.479], [0.423, 6.923, 6.427], [4.801, 6.481, 9.51], [6.33, 0.939, 2.993], [0.103, 3.217, 1.962], [2.913, 4.742, 1.209], [1.486, 3.863, 7.583], [0.098, 1.484, 10.108], [10.439, 5.838, 9.014], [5.35, 4.215, 2.656], [5.671, 9.342, 1.14], [0.779, 5.993, 3.014], [1.835, 6.097, 10.228], [3.445, 3.63, 6.423], [2.408, 8.128, 5.88], [6.167, 2.19, 1.013], [1.031, 10.524, 6.129], [2.732, 2.407, 2.157], [5.877, 5.267, 0.498], [8.891, 0.548, 6.481], [3.481, 10.491, 5.405], [7.42, 4.629, 8.69]], "Si": [[9.108, 3.39, 1.501], [2.103, 9.636, 5.344]], "Zr": [[1.551, 3.902, 3.126], [9.215, 5.979, 3.415], [4.389, 3.246, 0.951], [10.416, 3.633, 8.945], [1.718, 1.358, 0.767], [7.018, 9.887, 10.421], [1.76, 1.782, 6.657]]}}, "structure_relaxed_by_dft": {"cubic_cell_side_angstrom": 10.54, "positions_angstrom": {"Al": [[6.604, 5.216, 2.113], [9.634, 6.349, 7.239], [5.847, 4.908, 8.992], [4.395, 1.678, 8.867], [4.398, 6.453, 6.216]], "B": [[4.738, 8.387, 1.636], [7.605, 0.159, 5.943], [9.305, 0.975, 7.735], [4.96, 4.068, 4.028], [9.144, 0.692, 1.996], [9.444, 4.728, 5.574], [9.494, 7.842, 0.428], [5.76, 9.884, 8.123], [0.633, 6.803, 9.614], [2.466, 8.569, 2.646], [6.473, 2.589, 5.619], [5.879, 8.892, 5.88], [5.956, 1.478, 4.216], [6.031, 4.788, 6.179], [2.146, 5.063, 10.382], [6.019, 6.598, 4.453], [2.502, 4.534, 7.064], [1.832, 6.969, 6.452], [0.591, 7.009, 2.075], [2.988, 3.418, 5.151], [1.323, 8.65, 0.53], [7.938, 8.033, 8.986], [9.534, 0.636, 10.114], [4.029, 0.081, 6.568], [6.804, 1.612, 2.023], [7.653, 8.59, 7.174], [5.141, 6.324, 0.195], [7.934, 4.139, 7.37], [0.599, 10.0, 3.2]], "N": [[8.255, 1.78, 2.268], [6.94, 3.692, 6.379], [1.696, 7.837, 1.671], [2.743, 5.909, 6.768], [8.508, 7.622, 7.723], [5.478, 7.653, 5.284], [5.47, 5.26, 4.913], [8.21, 8.088, 10.354], [6.836, 8.915, 8.408], [3.444, 1.056, 7.435], [5.411, 2.762, 4.626], [10.32, 0.252, 2.606], [8.281, 4.568, 2.253], [7.331, 9.276, 5.919], [5.638, 0.372, 9.076], [1.816, 2.665, 4.893], [9.319, 4.394, 6.992], [0.267, 8.077, 10.184], [5.087, 9.694, 6.857], [6.755, 1.168, 5.396], [1.645, 9.269, 3.692], [9.748, 7.311, 1.763]], "O": [[10.096, 4.275, 4.48], [8.803, 5.991, 5.389], [9.035, 3.3, 10.516], [6.842, 6.569, 3.319], [10.316, 1.901, 7.789], [3.433, 4.232, 4.106], [1.849, 9.917, 0.506], [8.855, 0.104, 0.684], [1.216, 4.045, 10.31], [4.92, 3.381, 9.264], [5.591, 5.522, 7.251], [4.816, 7.048, 1.313], [3.798, 8.78, 2.591], [8.826, 0.444, 8.954], [3.323, 1.757, 10.323], [0.508, 6.927, 6.44], [5.004, 6.483, 9.431], [6.042, 0.943, 2.972], [0.083, 2.958, 2.018], [3.288, 4.869, 0.544], [1.496, 3.851, 7.683], [0.132, 1.313, 10.209], [10.28, 5.948, 8.949], [5.285, 4.177, 2.626], [5.59, 9.281, 1.106], [0.757, 5.884, 2.904], [1.901, 6.304, 9.839], [3.437, 3.63, 6.457], [2.517, 8.118, 5.997], [6.194, 2.001, 0.886], [1.012, 10.452, 6.094], [2.74, 2.622, 2.098], [5.979, 5.149, 0.445], [8.736, 0.633, 6.589], [3.474, 10.446, 5.273], [7.557, 4.492, 8.618]], "Si": [[9.029, 3.208, 1.597], [2.12, 9.561, 5.336]], "Zr": [[1.414, 3.817, 3.245], [9.143, 5.985, 3.338], [4.428, 3.248, 0.857], [10.242, 3.794, 8.996], [1.715, 1.345, 0.863], [6.91, 9.958, 10.355], [1.65, 1.758, 6.727]]}}, "run_times": ["melt and quench on the learned potential PET-MAD-S 1.6 (with VASP's single points, to correct its pressure), 6 runs (101 atoms): 4,401 to 6,890 s each on 4 vCPUs (AMD EPYC, Intel Xeon).", "r²SCAN+rVV10 relaxation in VASP, 6 runs (101 atoms): 254 to 1,056 s each on 16 vCPUs (AMD EPYC).", "r²SCAN response to a field in VASP, 4 runs (101 atoms): 826 to 1,568 s each on 16 vCPUs (AMD EPYC, Intel Xeon).", "r²SCAN+rVV10 force constants in VASP, 4 runs (101 atoms): 388 to 1,370 s each on 16 vCPUs (AMD EPYC, Intel Xeon).", "r²SCAN+rVV10 elastic constants in VASP, 5 runs (101 atoms): 566 to 1,083 s each on 16 vCPUs (AMD EPYC, Intel Xeon).", "HSE06 levels in VASP, 4 runs (101 atoms): 101 to 141 s each on 16 vCPUs (AMD EPYC, Intel Xeon).", "r²SCAN optical spectrum in VASP, 4 runs (101 atoms): 373 to 588 s each on 16 vCPUs (AMD EPYC).", "r²SCAN+rVV10 elastic constants in VASP, with no result: 858 s on 16 vCPUs (AMD EPYC)."]}